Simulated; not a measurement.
{"formula": "Sc3PN", "space_group": "Cmcm", "property": "relaxed structure and formation energy", "method": {"name": "r²SCAN", "program": "dft", "known_error": "On compounds other than oxides and halides in our tests, it missed measured formation enthalpies by 0.06 eV per atom and volumes by 1.6% on average. Its competing phases and elements may have used any of our builds. Put on one zero, their energies agreed within 0.13 meV per atom in nine of ten, but about one magnetic run in fifty ended in another state."}, "notes": ["A learned potential took the relaxation's first steps, and DFT finished it. No distortion of lower symmetry was looked for, except any that an order of spins or orbitals brings, so the crystal may be unstable against one.", "In our tests the cohesive energies of 22 transition metals missed by 0.4 eV per atom on average, and a compound carries its elements' errors in proportion.", "The states at the Fermi level are averaged over about 0.1 eV.", "A label such as Sc1 counts that element's sites, in the structure's order.", "The formation energy is relative to hcp Sc (ferromagnetic in r²SCAN, unlike the real metal; the moments lower that metal by about 40 meV per Sc atom), black P (measured enthalpies usually start from red P or else from white P, which lies higher) and N₂ molecules.", "Our list of phases has no other structure of this formula, so none was compared."], "values": {"formation_energy_eV_per_atom": -1.547, "energy_above_hull_meV_per_atom": 46, "cohesive_energy_eV_per_atom": 5.6, "band_gap_eV": 0.0, "states_at_fermi_level_per_eV_per_atom": 0.5, "unenhanced_sommerfeld_coefficient_mJ_per_K2_per_mol_of_atoms": 1.18, "density_g_per_cm3": 3.8, "volume_Å3_per_atom": 15.73, "magnetic_order": "antiferromagnetic", "kind_of_order_is_decided_in_this_method": true, "net_moment_μB_per_formula_unit": 0.0, "dimensions_of_bonding": 3, "is_polar": false, "nearest_neighbours_Å": {"Sc–N": 2.19, "Sc–P": 2.65}, "neighbours": {"Sc1": "2 N at 2.19 Å (144° apart), 2 P at 2.65 Å and 10 Sc (4 at 3.14, 4 at 3.18 and 2 at 3.46 Å) [1 more P at 3.46 Å]", "Sc2": "2 N at 2.28 Å (99° apart), 3 P (2 at 2.75 and 1 at 2.82 Å) and 10 Sc at 2.96 to 3.46 Å", "P": "8 Sc (2 at 2.65, 4 at 2.75 and 2 at 2.82 Å)", "N": "6 Sc (2 at 2.19 and 4 at 2.28 Å)"}, "lowest_mixture_of_other_formulas": [{"formula": "Sc6N5", "space_group": "C2/m", "share_of_atoms": 0.44, "formation_energy_eV_per_atom": -2.002, "structure_is_from": "Alexandria"}, {"formula": "Sc3P2", "space_group": "Pnma", "share_of_atoms": 0.4, "formation_energy_eV_per_atom": -1.425, "structure_is_from": "the Materials Project"}, {"formula": "Sc3P", "space_group": "Pnma", "share_of_atoms": 0.16, "formation_energy_eV_per_atom": -0.893, "structure_is_from": "the Materials Project"}], "energy_above_that_mixture_meV_per_atom": 46}, "structure": {"cell": {"a": 3.459, "b": 10.921, "c": 8.33}, "sites": [["Sc", "4c", 0, 0.0625, 0.25], ["Sc", "8f", 0, 0.3706, 0.0525], ["P", "4c", 0, 0.7461, 0.25], ["N", "4a", 0, 0, 0]], "relaxed_in": "r²SCAN", "before_relaxation": {"source": "a calculated one, made by putting other elements into a structure from the Materials Project or the Crystallography Open Database and relaxing it with the learned potential PET-OMat", "space_group": "Cmcm", "cell": {"a": 3.485, "b": 10.929, "c": 8.345}, "sites": [["Sc", "4c", 0, 0.0631, 0.25], ["Sc", "8f", 0, 0.3712, 0.054], ["P", "4c", 0, 0.7471, 0.25], ["N", "4a", 0, 0, 0]]}}, "notes_on_the_results": {"notes": ["The hull is built from a list of measured and predicted phases of these elements, in the same method. Most of those were relaxed by a learned potential and then loosely by DFT, which in a few left the potential's cell as it was. Unlike the crystal, the competing phases and elements weren't searched for opposed orders of spins that no one atom holds, which could lower some of them.", "Through its 2 P and 2 N, Sc1 shares edges with 6 Sc, and corners with 12 Sc (Sc–N/P–Sc 82 to 180°). Through its 3 P and 2 N, Sc2 shares edges with 9 Sc, and corners with 13 Sc (Sc–N/P–Sc 91 to 180°).", "Each spin is spread over several atoms or lies between them. The spin density's absolute value adds up to 1.06 μB per formula unit, and the moments within atomic spheres, without their signs, to 0.37. The state that counts as parallel spins has a net moment of 0.41 μB per formula unit. DFT often gives a metal weak moments that the real one lacks, so this one's may not be real.", "Another opposed order of its spins, which wasn't relaxed, may lie as low, and would have somewhat different moments and bands."]}, "run_times": {"relaxation_and_ground_state": ["The learned potential PET-MAD, first guess at the structure, which DFT may not use (10 atoms): 14 s on 4 vCPUs (Intel Xeon).", "r²SCAN single point, 7 runs (10 atoms): from 13 s (288 k-points, light settings) to 42 s (288 k-points, spin-polarised, light settings) on 4 vCPUs (AMD EPYC), summing to 3.0 min.", "r²SCAN single point, 4 runs (spin-polarised): from 14 s (10 atoms, 288 k-points, light settings) to 44 s (20 atoms, 144 k-points, light settings) on 16 vCPUs, summing to 1.7 min.", "r²SCAN relaxation, 2 runs (10 atoms, 288 k-points): 9 s (4 steps) and 25 s (spin-polarised, 6 steps) on 16 vCPUs (AMD EPYC).", "r²SCAN single point, 22 runs (spin-polarised): from 16 s (10 atoms, 96 k-points, light settings) to 9.9 min (20 atoms, 640 k-points) on 4 vCPUs (Intel Xeon), summing to 46 min.", "r²SCAN relaxation (20 atoms, 144 k-points, spin-polarised, 5 steps): 2.5 min on 4 vCPUs (Intel Xeon).", "r²SCAN single point with band energies (20 atoms, 288 k-points, bands at 162 k-points, spin-polarised): 66 s on 16 vCPUs (Intel Xeon).", "Together these used 4.3 vCPU-hours."]}}